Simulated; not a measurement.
{"formula": "NiFeO3", "space_group": "R3", "property": "magnetic ordering temperature, exchange couplings and magnons", "method": {"name": "r²SCAN linear response, with a classical Monte Carlo", "program": "The DFT code and UppASD 6.0.2"}, "notes": ["These values belong to the calculated collinear order, which may well not be the real one, and another order would have others.", "The spins are turned slightly, with all the electrons free to relax, and the energy is mapped on E = −Σ J e·e over pairs of unit vectors, so a positive J favours parallel spins.", "In a ferrimagnet the Curie–Weiss temperature describes only the susceptibility far above the transition, and says little about the transition itself.", "The magnons are from linear spin-wave theory without anisotropy.", "The response leaves out the U with which the crystal was relaxed.", "The Curie–Weiss temperature is much rougher than an ordering temperature, and can have the wrong sign where couplings compete.", "A coupling's neighbours are the number of such pairs that an atom of its first site has, on average.", "An element's sites are numbered as they come in the structure.", "The remaining notes are on the crystal's structure and ground state.", "In our tests on oxides, the gap in r²SCAN with a U missed measured ones by 0.5 eV on average, and was about as often too wide as too narrow.", "r²SCAN+U can choose the wrong magnetic order, or give one to a crystal that really has none."], "caution": "The crystal's structure or ground state is in some doubt; see the notes after the results.", "values": {"curie_temperature_K": 438, "mean_field_temperature_K": 561, "curie_weiss_temperature_K": -472, "model_keeps_the_order": true, "magnon_bandwidth_meV": 201, "spin_wave_stiffness_meV_Å2": 555, "exchange_stiffness_pJ_per_m": 9.2, "mean_spins_with_what_they_induce_μB": {"Ni1": 1.74, "Ni2": 1.78, "Fe1": 4.64, "Fe2": 2.88}, "chief_couplings": [{"pair": "Ni1–Fe2", "distance_Å": 2.73, "neighbours": 1, "spins": "opposed", "J_meV": -17.3}, {"pair": "Ni1–Fe2", "distance_Å": 3.38, "neighbours": 3, "spins": "opposed", "J_meV": -19.1}, {"pair": "Ni2–Fe1", "distance_Å": 2.81, "neighbours": 1, "spins": "opposed", "J_meV": 3.0}, {"pair": "Ni2–Fe1", "distance_Å": 3.34, "neighbours": 3, "spins": "opposed", "J_meV": -18.4}, {"pair": "Fe1–Fe2", "distance_Å": 2.91, "neighbours": 3, "spins": "parallel", "J_meV": -6.9}, {"pair": "Fe1–Fe2", "distance_Å": 6.41, "neighbours": 3, "spins": "parallel", "J_meV": 2.6}, {"pair": "Fe1–Fe2", "distance_Å": 6.41, "neighbours": 3, "spins": "parallel", "J_meV": 0.6}, {"pair": "Ni1–Ni2", "distance_Å": 2.93, "neighbours": 3, "spins": "parallel", "J_meV": 1.2}, {"pair": "Ni2–Fe2", "distance_Å": 3.61, "neighbours": 3, "spins": "opposed", "J_meV": -8.0}, {"pair": "Ni2–Fe2", "distance_Å": 3.7, "neighbours": 3, "spins": "opposed", "J_meV": -14.0}, {"pair": "Ni1–Fe1", "distance_Å": 3.65, "neighbours": 3, "spins": "opposed", "J_meV": -23.3}, {"pair": "Ni1–Fe1", "distance_Å": 3.65, "neighbours": 3, "spins": "opposed", "J_meV": -10.5}]}, "structure": {"cell": {"a": 4.979, "c": 13.539}, "sites": [["Ni", "3a", 0, 0, 0], ["Ni", "3a", 0, 0, 0.2924], ["Fe", "3a", 0, 0, 0.5001], ["Fe", "3a", 0, 0, 0.7983], ["O", "9b", -0.002, 0.7036, 0.893], ["O", "9b", 0.0065, 0.367, 0.0662]], "relaxed_in": "r²SCAN+U (U = 2.4 eV on Ni and 2.5 eV on Fe)", "starting_structure": "a calculated one from the Materials Project"}, "ground_state": {"method": "r²SCAN+U", "program": "dft", "energy_above_hull_meV_per_atom": 93, "magnetic_order": "ferrimagnetic", "kind_of_order_is_decided_in_this_method": false}, "notes_on_the_results": {"notes": ["In this calculation it is an insulator. The moment on O2 (0.11 μB) counts as induced, and not as a spin. Induced moments are by Hirshfeld's partitioning.", "All of one atom's couplings add up to: Ni1 +176, Ni2 +127, Fe1 +144, Fe2 +124 meV. In such a sum each counts as positive where it favours this order. The model fades them out between 7 and 14 Å, and each sum is of the faded ones, though the chief couplings are given whole. In the model, parallel spins lie 150 meV per spin above this order, with the structure held.", "In the model this order is stable against every small turn, so no spiral, canting or other order lies lower.", "The response is on a k-mesh of 343 points, with a smearing of 0.05 eV.", "With the same couplings, quantum spins that all had one S would have mean-field and Curie–Weiss temperatures (S + 1)/S times as large as these classical ones. But the model's moments differ in size, and if the real spins do too, no such factor holds.", "For Cr, Mn, Fe and Ni, r²SCAN's couplings are usually too strong (judging by Alaei et al., arXiv:2504.15764). Classical spins order too low, which partly hides that in the temperature.", "The remaining notes are on the crystal's structure and ground state.", "The magnetic order is undecided, since the runs disagree on how the lowest states rank."]}, "run_times": {"this_property": ["r²SCAN single point (10 atoms, 196 k-points, spin-polarised, light settings): 16 s on 4 vCPUs (AMD EPYC).", "r²SCAN single point with exchange couplings (10 atoms, 7×7×7 k-mesh, spin-polarised): 1.8 min on 16 vCPUs (AMD EPYC).", "UppASD, classical Heisenberg Monte Carlo temperature scan with the model's ground state and spin waves (4 spins and 970 couplings per cell, supercells of some thousands of spins): 3.9 min on 2 vCPUs (AMD EPYC).", "Together these used 38 vCPU-minutes."]}}